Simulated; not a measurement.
{"formula": "LaAu3Zn4", "space_group": "P4/mmm", "property": "Mössbauer parameters", "of": {"nucleus": "197Au"}, "method": {"name": "r²SCAN", "program": "dft", "known_error": "Those of linear gold(I) were 11 to 38% too small, and those of square-planar gold(III) up to 1.9 mm/s off, most of all where the measured one is near zero."}, "notes": ["Spin–orbit coupling is left out, which can move the gradients at and beside Au. In our tests it moved some heavy elements' by next to nothing, and Bi's in Bi₂Se₃ by over half.", "The line was fitted to shifts from −1.47 to +2.45 mm/s, so one outside that range may be further off."], "caution": "Some of these results are doubtful; see the notes after them.", "structure": {"cell": {"a": 4.209, "c": 8.954}, "sites": [["La", "1a", 0, 0, 0], ["Au", "1b", 0, 0, 0.5], ["Au", "2h", 0.5, 0.5, 0.1546], ["Zn", "4i", 0, 0.5, 0.3297]], "relaxed_in": "r²SCAN", "starting_structure": "a calculated one from the Alexandria database"}, "values": {"sites": {"Au1": {"isomer_shift_mm_per_s": null, "quadrupole_splitting_mm_per_s": 0.22, "Vzz_1e21_V_per_m2": 2.04, "asymmetry": 0, "Vzz_axis": "along c"}, "Au2": {"isomer_shift_mm_per_s": null, "quadrupole_splitting_mm_per_s": -1.39, "Vzz_1e21_V_per_m2": -13.1, "asymmetry": 0, "Vzz_axis": "along c (towards a neighbouring Au)"}}}, "ground_state": {"method": "r²SCAN", "program": "dft", "energy_above_hull_meV_per_atom": 51, "magnetic_order": "none"}, "notes_on_the_results": {"notes": ["The parameters are for atoms at rest. Velocities are for the γ ray of 77.3 keV. The splitting has the sign of eQVzz, for the ground level's tabulated quadrupole moment Q of +547 mb (Stone, IAEA, INDC(NDS)-0833, 2021). A site's number counts its element's sites in the structure's order.", "At Au1 the isomer shift comes out as +5.31 mm/s.", "At Au1, a coarser mesh of k-points changes the quadrupole splitting by 0.02 mm/s.", "At Au2 the isomer shift comes out as +5.16 mm/s.", "By Löwdin's projections in the DFT code, Au1's d orbitals hold 9.78 electrons, and dxy + dx²−y² − (dxz + dyz)/2 − dz² is 0.00, with z along the axis of Vzz; Au2's d orbitals hold 9.70 electrons, and dxy + dx²−y² − (dxz + dyz)/2 − dz² is −0.02, with z along the axis of Vzz. These counts move charge from anions to cations, so they compare only between sites with like neighbours, and to about 0.03 electron. A positive imbalance makes Vzz more positive, but uneven p orbitals, which aren't counted, often outweigh it.", "The isomer shift is against a source in Pt, from the density at the nucleus by a straight line that is fitted to the measured shifts of 12 sites. It misses those by nearly a fifth of their range, so the shift isn't given as a value."]}, "run_times": {"this_property": ["r²SCAN single point with electric field gradients (8 atoms, 2,400 k-points): 55 s on 4 vCPUs (Intel Xeon).", "r²SCAN single point with electric field gradients on a coarser k-mesh as a check (8 atoms, 1,210 k-points): 31 s on 4 vCPUs (Intel Xeon).", "r²SCAN single point (8 atoms, 576 k-points): 22 s on 4 vCPUs (AMD EPYC).", "Together these used 7.2 vCPU-minutes."]}}